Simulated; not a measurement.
{"formula": "ZrRh2Zn", "space_group": "P4/mmm", "property": "relaxed structure and formation energy", "method": {"name": "r²SCAN", "program": "dft", "known_error": "On alloys and other crystals with few anions or none in our tests, it missed measured formation enthalpies by 0.05 eV per atom and volumes by 1.5% on average. Its competing phases and elements may have used any of our builds. Put on one zero, their energies agreed within 0.13 meV per atom in nine of ten, but about one magnetic run in fifty ended in another state."}, "notes": ["A learned potential took the relaxation's first steps, and DFT finished it. No distortion of lower symmetry was looked for, except any that an order of spins or orbitals brings, so the crystal may be unstable against one.", "The hull is built from a list of measured and predicted phases of these elements, in the same method. Most of those were relaxed by a learned potential and then loosely by DFT, which in a few left the potential's cell as it was.", "In our tests the cohesive energies of 22 transition metals missed by 0.4 eV per atom on average, and a compound carries its elements' errors in proportion.", "The states at the Fermi level are averaged over about 0.1 eV.", "The formation energy is relative to ω-Zr (lower in r²SCAN than its usual form), fcc Rh and hcp Zn."], "values": {"formation_energy_eV_per_atom": -0.778, "energy_above_hull_meV_per_atom": 70, "cohesive_energy_eV_per_atom": 5.29, "band_gap_eV": 0.0, "states_at_fermi_level_per_eV_per_atom": 0.38, "unenhanced_sommerfeld_coefficient_mJ_per_K2_per_mol_of_atoms": 0.89, "density_g_per_cm3": 9.73, "volume_Å3_per_atom": 15.47, "magnetic_order": "none", "dimensions_of_bonding": 3, "is_polar": false, "nearest_neighbours_Å": {"Rh–Zn": 2.68, "Zr–Rh": 2.76}, "neighbours": {"Zr": "8 Rh at 2.76 Å, 2 Zn at 2.98 Å and 4 Zr at 3.22 Å", "Rh": "4 Zn at 2.68 Å, 4 Zr at 2.76 Å and 2 Rh at 2.83 and 3.12 Å", "Zn": "8 Rh at 2.68 Å and 2 Zr at 2.98 Å"}, "shortest_distances_of_other_pairs_Å": {"Zn–Zn": 3.22}, "lowest_mixture_of_other_formulas": [{"formula": "ZrRh4Zn3", "space_group": "P4/mmm", "share_of_atoms": 0.462, "formation_energy_eV_per_atom": -0.68, "structure_is_from": "OQMD"}, {"formula": "Zr3Rh5", "space_group": "Cmcm", "share_of_atoms": 0.308, "formation_energy_eV_per_atom": -0.865, "structure_is_from": "the Materials Project"}, {"formula": "ZrRhZn", "space_group": "Cmcm", "share_of_atoms": 0.231, "formation_energy_eV_per_atom": -0.735, "structure_is_from": "Alexandria"}], "energy_above_that_mixture_meV_per_atom": -28}, "structure": {"cell": {"a": 3.223, "c": 5.957}, "sites": [["Zr", "1a", 0, 0, 0], ["Rh", "2h", 0.5, 0.5, 0.2622], ["Zn", "1b", 0, 0, 0.5]], "relaxed_in": "r²SCAN", "before_relaxation": {"source": "a calculated one from the Open Quantum Materials Database", "space_group": "P4/mmm", "cell": {"a": 3.253, "c": 6.008}, "sites": [["Zr", "1a", 0, 0, 0], ["Rh", "2h", 0.5, 0.5, 0.2607], ["Zn", "1b", 0, 0, 0.5]]}}, "notes_on_the_results": {"notes": ["The crystal lies 70 meV per atom above another structure of this formula, one from the Materials Project in space group Fm-3m. That structure has a formation energy of −0.848 eV per atom and 15.3 Å³ per atom, and is listed with 4 atoms in its primitive cell. On its own mesh of k-points, that structure's gap is zero in r²SCAN.", "No lower state came from starting with parallel spins."]}, "run_times": {"relaxation_and_ground_state": ["The learned potential PET-MAD, first guess at the structure, which DFT may not use (4 atoms): 9 s on 4 vCPUs (AMD EPYC).", "r²SCAN single point, 4 runs (4 atoms): from 6 s (486 k-points, light settings) to 11 s (486 k-points, spin-polarised, light settings) on 4 vCPUs (Intel Xeon), summing to 33 s.", "r²SCAN relaxation (4 atoms, 576 k-points, 4 steps): 10 s on 4 vCPUs (Intel Xeon).", "r²SCAN relaxation (4 atoms, 3,388 k-points, 4 steps): 14 s on 16 vCPUs (Intel Xeon).", "r²SCAN single point with band energies (4 atoms, 720 k-points, bands at 300 k-points): 17 s on 4 vCPUs (Intel Xeon).", "Together these used 8.3 vCPU-minutes."]}}